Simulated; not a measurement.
{"material": "amorphous Zr₀.₇Ta₀.₃O₂.₁₅ on SiGe₃", "family": "amorphous insulators on silicon, germanium and other cubic channels", "design": {"channel": "SiGe3", "host": "Zr", "guest": "Ta", "share": 0.3, "nitrogen": 0}, "what": "band alignment of amorphous Zr₀.₇Ta₀.₃O₂.₁₅ and SiGe₃(001), as the mean of 10 stacks", "method": "A stack is periodic, with two abrupt interfaces on SiGe₃(001), and has no native oxide, interlayer, hydrogen or fixed charge. The insulator has just enough extra anions to take the electrons of the faces' cut bonds. The channel is an unstrained, ordered cell of eight atoms, and not a random alloy. The insulator was melted and quenched between the faces by the learned potential PET-MAD, with every mass set to 25 u, under restraints that keep the channel whole, its back bonds free of anions, the anions apart and the film unpolarised. Then r²SCAN relaxed it for up to about eight steps at one k-point, with the channel's inner planes held, and lined up the two sides by the potentials at their atoms. The insulator's edges are medians over 6 cells of the glass alone, which PET-MAD quenched and r²SCAN relaxed. They are from PBE0 with 1/ε∞ of exact exchange, in one snapshot of PET-MAD's zero-point and 300 K vibrations. The channel's edges are HSE06's at r²SCAN's lattice, with the valence edge raised as spin–orbit coupling raises r²SCAN's. The code is our DFT code, but for the channel's lattice and spin–orbit shift and the glass's ε∞, which are VASP's. The optical permittivity is from r²SCAN in VASP.", "check_against_measurements": {"summary": "This method failed its check, against internal photoemission from one group on 12 channels and photoemission from seven groups on silicon. Between channels, a change in the insulator's conduction edge over the channel's valence edge was 0.68 eV off (root mean square), where 0.5 was allowed and predicting no change gives 0.70. A change of insulator was 0.69 eV off for electrons, against 0.64, and 0.87 for holes, against 0.92. Without silica, both were about twice as far off as predicting no change. Against internal photoemission, the conduction edges of insulators other than silica lay 0.5 eV too low on silicon, on average, and 0.5 eV too high on germanium. Barriers for holes were 0.7 eV too high on average, and Al₂O₃'s and HfO₂'s on silicon 0.9 to 2.3 eV too high. Nine of the alloy channels weren't compared, SiGe among them. The channel's gap, which the barrier for electrons subtracts, is unchecked, as are the density, the permittivity and the bonds.", "properties": {}}, "caveats": ["The potential feels no long-range field, and it sets where the ions near the interface end up, and so the interface's dipole. Melting eight pairs again in r²SCAN moved their mean barriers by up to 0.7 eV, and the standard errors leave that out.", "A stack has a gap if r²SCAN gives it over 0.3 eV at its one k-point. The others are averaged in, and the mean is unsound if they are the majority.", "By our own rule, a cell is partly crystallised if its cations' strongest Bragg peak is over half a perfect crystal's. Glassy ones have 0.15 to 0.4 of it, and some lie between.", "The hybrid's gaps of these glasses can miss those of real films by about 2 eV either way. Silica's is 9.9 eV against a measured 8.9 (Afanas'ev and Stesmans, 2000)."], "percent_of_stacks_with_a_gap": 90.0, "channel_gap_ev": 0.817, "values": {"electron_barrier_ev": 1.738, "hole_barrier_ev": 3.062, "insulator_gap_ev": 5.617, "density_g_cm3": 5.855, "optical_permittivity": 4.236}, "standard_errors_of_sampling": {"electron_barrier_ev": 0.141, "hole_barrier_ev": 0.139, "insulator_gap_ev": 0.048, "density_g_cm3": 0.082, "optical_permittivity": 0.07}, "standard_deviation_between_stacks_ev": 0.423, "with_the_glass_edges_from": {"r2scan": {"electron_barrier_ev": 1.09, "hole_barrier_ev": 2.233}, "hse06": {"electron_barrier_ev": 1.48, "hole_barrier_ev": 2.938}, "dielectric_dependent_pbe0_at_rest": {"electron_barrier_ev": 1.806, "hole_barrier_ev": 3.203}}, "partly_crystallised_but_counted_with_the_rest": {"stacks": "0 of 10", "cells_of_the_glass": "0 of 6"}, "definitions": "The barrier for holes is the channel's valence edge less the insulator's, and that for electrons is the insulator's conduction edge less the channel's. By our own rule, the glass's valence edge passes over one filled level for every 20 anions, which in oxides usually puts it 0.2 to 0.7 eV under the highest, and with nitrogen can put it further. Its conduction edge passes over up to as many empty levels that are spread over fewer than ten atoms.", "run_times": ["r²SCAN and HSE06 on the channel's crystal in our DFT code (8 atoms): 227 s on 16 vCPUs (AMD EPYC).", "melt, quench and vibrations of the glass with PET-MAD, 6 runs (104 atoms): 2,234 to 3,612 s each on 4 vCPUs (AMD EPYC).", "r²SCAN relaxation of the glass in our DFT code, 6 runs (104 atoms): 154 to 640 s each on 16 vCPUs (AMD EPYC, Intel Xeon).", "levels of the glass in our DFT code, once with HSE06 and twice with dielectric-dependent PBE0, 6 runs (104 atoms): 223 to 588 s each on 16 vCPUs (AMD EPYC, Intel Xeon).", "melt and quench of the insulator on the channel with PET-MAD, 10 runs (230 atoms): 1,165 to 2,558 s each on 16 vCPUs (AMD EPYC).", "r²SCAN relaxation of the stack in our DFT code, 10 runs (230 atoms): 184 to 433 s each on 16 vCPUs (AMD EPYC)."]}